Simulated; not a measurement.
{"formula": "Tl2Cd2(SO4)3", "space_group": "P2_13", "property": "relaxed structure and ground state", "method": {"name": "LAK", "program": "VASP 6.6.1", "in_general": "The crystal is relaxed with density functional theory in VASP, a plane-wave PAW code, using LAK, a meta-GGA functional, with spin. DFT starts from a learned potential's guess (PET-MAD or PET-OMat) where that lies near the starting structure, and from the starting structure too where the guess goes far. A few collinear magnetic orders are tried wherever a moment survives, and the relaxation keeps the starting symmetry unless such an order lowers it. All this is at 0 K, for perfectly ordered crystals, without zero-point energy, spin–orbit coupling, a Hubbard U or long-range dispersion forces. VASP gives the energies, forces and stresses, and our own optimiser moves the atoms and the cell, with the stress corrected for the finite cutoff.", "caveats": ["Spin–orbit coupling, which is left out, may narrow this gap. In our tests on 202 insulators with thallium, pooled over methods from PBE and r²SCAN to hybrids and G₀W₀, it took 0.15 eV off the gap in the median, and up to 1.0."]}, "values": {"volume_Å3_per_atom": 15.05, "density_g_per_cm3": 5.35, "formation_energy_eV_per_atom": -1.577, "band_gap_eV": 4.93, "least_direct_gap_eV": 5.02, "magnetic_order": "none"}, "structure": {"cell": {"a": 10.458}, "sites": [["Tl", "4a", 0.0542, 0.0542, 0.0542], ["Tl", "4a", 0.8179, 0.8179, 0.8179], ["Cd", "4a", 0.3315, 0.3315, 0.3315], ["Cd", "4a", 0.5871, 0.5871, 0.5871], ["S", "12b", 0.0139, 0.2257, 0.3761], ["O", "12b", 0.0042, 0.5932, 0.1723], ["O", "12b", 0.0098, 0.0671, 0.7477], ["O", "12b", 0.0259, 0.8168, 0.2239], ["O", "12b", 0.0875, 0.8512, 0.7461]], "relaxed_in": "LAK", "starting_structure": "a measured one from the Crystallography Open Database", "before_relaxation": {"space_group": "P2_13", "cell": {"a": 10.421}, "sites": [["Tl", "4a", 0.0518, 0.0518, 0.0518], ["Tl", "4a", 0.8175, 0.8175, 0.8175], ["Cd", "4a", 0.3322, 0.3322, 0.3322], ["Cd", "4a", 0.5896, 0.5896, 0.5896], ["S", "12b", 0.0141, 0.2222, 0.3758], ["O", "12b", 0.0001, 0.5958, 0.1732], ["O", "12b", 0.0121, 0.061, 0.741], ["O", "12b", 0.038, 0.8161, 0.218], ["O", "12b", 0.0981, 0.8553, 0.747]]}}, "measured": ["Measured at 295 K: a = 10.421 Å (Guelylah et al., Acta Crystallographica C, 1996; COD 2005699). The relaxed volume is 1.1% larger. In the measured cell, the relaxed fractional coordinates put every atom within 0.14 Å of its measured place."], "notes_on_the_results": {"notes": ["Relaxed Tl₂Cd₂(SO₄)₃: space group P2_13, 76 atoms in the primitive cell, 15.05 Å³ per atom, 5.35 g/cm³", "Neighbours: Tl1 has 9 O (3 at 2.95, 3 at 3.07 and 3 at 3.24 Å) [3 more O at 3.69 Å]. Tl2 has 15 O at 2.94 to 3.41 Å. Cd1 and Cd2 have 6 O at 2.27 to 2.31 Å [CdO₆ octahedron, angles 81 to 98°]. S has 4 O (1 at 1.47, 2 at 1.48 and 1 at 1.49 Å). O1 has 1 S at 1.49 Å, 1 Cd at 2.29 Å (S–O–Cd 126°) and 2 Tl at 2.95 and 3.41 Å. O2 has 1 S at 1.48 Å, 1 Cd at 2.30 Å (S–O–Cd 149°) and 3 Tl (1 at 3.24, 1 at 3.26 and 1 at 3.37 Å). O3 has 1 S at 1.47 Å, 1 Cd at 2.31 Å (S–O–Cd 165°) and 2 Tl at 3.07 and 3.39 Å. O4 has 1 S at 1.48 Å, 1 Cd at 2.27 Å (S–O–Cd 140°) and 1 Tl at 2.94 Å. The shortest Tl–S distance is 3.55 Å and Tl–Cd 3.99 Å.", "Formation energy: −1.577 eV per atom, from hcp Tl (space group P6_3/mmc), hcp Cd (space group P6_3/mmc), orthorhombic S₈ (space group Fddd) and O₂ molecules.", "Magnetism: no moments survive from a start with parallel spins.", "Band gap (LAK): 4.93 eV, indirect, from a point near k = (0.11, 0.11, 0.11) to R. The least direct gap is 5.02 eV, at a point near k = (0.44, 0.44, 0.44). Spin–orbit coupling, which is left out, may narrow this gap. In our tests on 202 insulators with thallium, pooled over methods from PBE and r²SCAN to hybrids and G₀W₀, it took 0.15 eV off the gap in the median, and up to 1.0. Here k is in the reciprocal axes of the conventional cell."]}, "run_times": {"this_calculation": ["The learned potential PET-MAD, first guess at the structure, which DFT may not use (76 atoms): 19 s on 4 vCPUs (AMD EPYC).", "VASP, LAK single point (76 atoms, 4 k-points, spin-polarised, light settings): 50 min on 4 vCPUs (AMD EPYC).", "The learned potential PET-OMat, finite-difference Hessian to precondition DFT's relaxation, 2 runs (76 atoms): 15 to 18 s each on 4 vCPUs (AMD EPYC).", "VASP, LAK relaxation, 2 runs (76 atoms): 45 min (4 k-points, 6 steps) and 47 min (3×3×3 k-mesh, 3 steps) on 16 vCPUs (AMD EPYC).", "VASP, LAK single point with band energies (76 atoms, 3×3×3 k-mesh, bands at 29 k-points): 1.7 h on 16 vCPUs (AMD EPYC).", "Together these used 55 vCPU-hours."]}}